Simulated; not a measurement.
{"formula": "MgTe", "space_group": "F-43m", "property": "point defect", "of": {"defect": "Al on Mg's site"}, "method": {"name": "HSE06 supercell at one k-point, with the atoms held where r²SCAN+rVV10 left them after a search in PBEsol, and corrected for its size", "program": "VASP 6.6.1, with our DFT code for the band gap and the permittivities, and pydefect 0.10.1 for the correction", "known_error": "Twenty donors' levels were 0.13 eV from measured ones on average, but the eight deeper than 0.1 eV were 0.3 off and the worst 1.2."}, "notes": ["Charges from +1 to −3 were calculated, in a supercell of 54 atoms whose images lie 13.7 Å apart. There, at one mean-value k-point, away from Γ, VASP relaxed 16 defect structures with PBEsol, and then, with r²SCAN+rVV10, the best at each charge that the defect held. A relaxation stops, often at its first step in the second functional, once it is predicted to gain under 4 meV more in the first or 8 meV in the second, and that gain is counted. One that runs out of steps may have up to 50 meV left. The size correction (after Kumagai and Oba) uses a static permittivity of 7.2.", "Only the nearest neighbours are listed, so longer bonds may be left out.", "The remaining notes are on the crystal's structure and ground state.", "The gap in r²SCAN+rVV10 is typically 20 to 30% too narrow, by our tests.", "With spin–orbit coupling a gap in r²SCAN+rVV10 is usually too narrow, so it needn't be nearer the real one than the gap without."], "caution": "Some of these results are doubtful; see the notes after them.", "structure": {"cell": {"a": 6.441}, "sites": [["Mg", "4a", 0, 0, 0], ["Te", "4c", 0.25, 0.25, 0.25]], "relaxed_in": "r²SCAN+rVV10", "starting_structure": "a calculated one from the Open Quantum Materials Database"}, "values": {"host_band_gap_eV": 3.33, "stable_charges": null, "transition_levels": [{"charges": "+1/-1", "above_valence_band_eV": null, "below_conduction_band_eV": null}]}, "ground_state": {"method": "r²SCAN+rVV10", "program": "our DFT code", "energy_above_hull_meV_per_atom": 0, "magnetic_order": "none"}, "notes_on_the_results": {"notes": ["VASP then ran HSE06 on four of the defect's structures and on the perfect cell, with the atoms held. Those are the states that were stable in r²SCAN or might become so, and the hybrid hasn't tested any other charge. The valence-band top is the perfect cell's highest level, moved by r²SCAN's step from its k-point to the true top, and the gap of 3.3 eV is HSE06's by our DFT code. These values leave out spin–orbit coupling, which narrows the ground state's gap by 0.26 eV.", "As the Fermi level rises through the gap, the defect's charge seems to go from +1 to −1. (+1/−1) isn't settled: at a charge of 0, the study in r²SCAN, with self-interaction taken out, traps its electron, and the hybrid binds it less than that study does, and by under 0.6 eV if at all, on a structure from that study. Whatever that state's energy, the charges +1 and −1 cross 2.75 eV above the valence-band top and 0.59 eV below the conduction-band bottom, so the donor level is at least that deep. The charge of −1 may not be stable at all, since the state at a charge of 0 may lie lower.", "Counting from the valence-band top, the study from r²SCAN+rVV10's energies, in the same gap, has (+1/0) at 2.38 eV; (0/−1) unsettled at 3.07 eV. That study's energy at a charge of 0 isn't plain r²SCAN's, whose self-interaction tends to spread a carrier. The trapped electron's energy is taken from its orbital, as calculated in the same structure without that carrier. Not all of that study's levels are settled.", "At a charge of +1, it has 4 Te at 2.66 Å, where Mg had 4 Te at 2.79 Å. At a charge of −1, it has 3 Te at 2.81 Å and 3 Mg at 3.08 to 3.16 Å, where Mg had 4 Te at 2.79 Å (of which 1 Te is now 4.53 Å away), and lies 1.9 Å off the site.", "With self-interaction taken out, the study in r²SCAN traps an electron 0.95 eV from the conduction-band bottom, at a charge of 0. Methods can differ by half an eV or more on such a carrier, even on one structure.", "These further numbers aren't settled. A state at a charge of 0 isn't counted, since a carrier is bound less than in r²SCAN with its self-interaction taken out. If it is counted, then by HSE06's own states, at +1, 0 and −1, the metastable (+1/0) lies 0.49 eV below the conduction-band bottom.", "HSE06 often makes so wide a gap too narrow, by a few tenths of an eV or, in the widest, by over 2 eV, so levels may lie further from one edge or both than is given, and one just inside the true gap may be missed."]}, "run_times": {"this_property": ["Our DFT code, r²SCAN single point, 2 runs (2 atoms): 3 s (5×5×5 k-mesh) and 4 s (8×8×8 k-mesh) on 4 vCPUs (Intel Xeon).", "Our DFT code, r²SCAN single point with band energies, 3 runs (2 atoms): from 3 s (5×5×5 k-mesh, bands at 11 k-points) to 6 s (7×7×7 k-mesh, bands at 4 k-points) on 4 vCPUs, summing to 13 s.", "Our DFT code, HSE06 single point (2 atoms, 4×4×4 k-mesh): 6 s on 16 vCPUs (AMD EPYC).", "Our DFT code, r²SCAN DFPT Γ-point phonons, permittivity and Born charges with their ground state (2 atoms, 5×5×5 k-mesh, further k-points of its own for the field's response): 11 s on 4 vCPUs (AMD EPYC).", "pydefect, finite-size charge corrections, 25 runs: 2 to 3 s each on 4 vCPUs, summing to 58 s.", "Its runs, timed or not, include those on the perfect crystal, and the semilocal search for the defect's structures."]}}